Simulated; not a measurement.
{"property": "formation energy and charge levels of a defect in a 2D semiconductor or insulator", "host": "monolayer phosphorene (black phosphorus)", "formula": "P", "defect": "the atoms of NO on a site of P", "symbol": "NO_P", "series": ["Groups on a site of P, in monolayer phosphorene, with what is put in changing", "Monolayers with NO on the site of an atom, with the host changing"], "method": "Plane-wave PAW DFT in our DFT code, on a free-standing monolayer that repeats only in its plane, with no symmetry and no vibrations. r²SCAN+rVV10 made 112 rough relaxations in a cell of 48 sites at one k-point, from different sites, remade bonds, random moves and net spins, and from the lowest neutral shapes among 120 relaxations in the learned potential PET-MAD and in another. r²SCAN+rVV10 relaxed the lowest few at each charge in the main cell of 144 sites at Γ, and HSE06, which has no dispersion here, relaxed the lowest few of those, and each charge's shape at the next. r²SCAN+rVV10 also tried HSE06's lowest. rev-vdW-DF2 relaxed only r²SCAN+rVV10's lowest, or failing that HSE06's. Each of these three functionals has its own lattice, which is held. Forces were brought under 0.025 eV/Å. The charges from −2 to +2 were tried. The screened hybrid is a single point on HSE06's structure. It is r²SCAN with a share of exact exchange that follows the sheet's calculated screening, from 7% at short range to 100% at long range. Spin–orbit coupling is only in the values that name it, which are single points with any moment along the normal. Each listed charge's lowest state in the main cell was tested by our DFT code's search for lower electronic states. A charged cell is corrected to a lone defect by our own form of the dielectric-slab correction (after Komsa and others, Phys. Rev. X 4, 031044), with r²SCAN+rVV10's static polarisabilities and the far atoms' potentials.", "lab_check_and_known_error": "This kind missed its lab check for levels, sites and ionisation energies, and passed it for the type of doping. The levels were measured by tunnelling in Mo and W dichalcogenides on substrates, while these sheets are free, and are themselves uncertain by 0.1 to 0.35 eV. With spin–orbit shifts added, HSE06's one-electron levels missed 21 measured depths by 0.30 eV on average (14% of the gap, against a mark of 10%), mostly by being shallower, and ordered 87% of clearly different pairs rightly. Its charge transition levels missed 12 by 0.29 eV (15%), the screened hybrid's by 0.27 (14%), and both ordered only 55% rightly. HSE06 had the measured type of doping in 24 of 26 cases, and the site, shape or spin in 10 of 14, some of them measured on thicker crystals, and two hosts' ionisation energies missed by 3% on average. Before doubtful measurements were set aside those were 25 of 29, 10 of 15 and, for three hosts, 6%. No formation energy was checked against a measurement. In r²SCAN+rVV10, and mostly in Mo and W dichalcogenides, a cell about twice as large moved formation energies and levels by 0.02 eV on average (under 1% of the mean energy or gap), though a shallow carrier's can move by 0.2. In that functional VASP repeated 49 formation energies to 0.02 eV on average (0.7% of their mean size), and 99 levels to under 0.01 eV (0.3% of the gap). In 59 cases from across this kind, a search with three times the starts found an HSE06 state that was over 0.1 eV lower (4% of a typical gap) at 10 of 195 charges, by up to 0.85 eV, though at none in a Mo or W dichalcogenide.", "definitions": "A defect counts as named while its guests stay near their sites and no other atom leaves its own by most of a bond. Other defects of the same atoms, such as swaps, weren't searched in full. Charge transition levels are thermodynamic, between the lowest shapes and spins found at each charge, and include the weakly screened energy of charging a sheet in vacuum. Of the band gaps, only the screened hybrid's and G₀W₀'s have that energy too, so a level just beyond another method's edge (a negative depth) can be inside a free sheet's gap. The screened hybrid's depths can be a few tenths of an eV too large, as its gap is mostly wider than G₀W₀'s and lacks spin–orbit coupling. A substrate or a dielectric would narrow the gap, and make donors and acceptors shallower. A carrier spreads over the cell if its mean weight on the outer half of the atoms is over 60% of that on all. A charge that is only such a carrier isn't counted, and a method that doesn't hold a charge has no value for its levels. A defect that is positive at mid-gap acts as a donor, and one that is negative as an acceptor, while a neutral one may still be a deep trap. There two charges are given where a level lies within 0.1 eV, and a neutral defect's spread carrier counts as given up. The screening length is 2π times the in-plane polarisability. One-electron levels are Kohn–Sham eigenvalues above that method's valence band, aligned by the far atoms with no charge correction. They're among the ten bands on either side of the last filled one, less those that spread over the cell. Without spin or spin–orbit coupling each holds two electrons. HSE06's solid reservoirs have r²SCAN+rVV10's cells, which are scaled to its own minimum unless they hold layers, chains or molecules. In a limit that is rich in one of the host's elements, the monolayer sets the other's, and no further compound is considered. A method in which the monolayer is unstable against its elements has no such limits. Heights count from the bent sheet, and nearest atoms are in Å from the defect's middle, with z along the normal. Moments are Hirshfeld's. A small v is a vacancy.", "notes": ["NO_P(-1) is counted, in r²SCAN+rVV10 and the runs that start from it, with another shape. There: One N lies 0.09 Å inwards and 0.70 Å sideways from a site of P, with 2 P at 1.61 and 1.66 Å. From it, that site's other neighbours are 1 P at 2.89 Å. One O lies 0.94 Å beyond the sheet's outer plane of atoms, in line with a site of P on the sheet's far side along the normal, with 1 P at 1.49 Å. Around a taken site of P, P–P has closed from 3.29 to 2.86 Å.", "At the charge +2, r²SCAN+rVV10 didn't hold a further hole at the defect.", "At the charge +1, r²SCAN+rVV10 didn't hold a further hole at the defect.", "In HSE06 the level to the charge -2 lies well inside the conduction band, and isn't listed."], "host_values": {"lattice_constants_Å": {"HSE06": [3.284, 4.583], "r²SCAN+rVV10": [3.288, 4.587], "rev-vdW-DF2": [3.309, 4.541]}, "bonds_in_HSE06_Å": {"P–P": [2.2, 2.23]}, "band_gap_eV": {"HSE06": 1.6, "screened hybrid": 2.15, "r²SCAN+rVV10": 1.03, "rev-vdW-DF2": 0.78, "r²SCAN+rVV10 with spin–orbit coupling": 1.03, "G₀W₀ from r²SCAN, on HSE06's structure": 2.18}, "valence_band_from_the_vacuum_eV": {"HSE06": -5.46, "screened hybrid": -5.76, "r²SCAN+rVV10": -5.2, "rev-vdW-DF2": -5.16, "r²SCAN+rVV10 with spin–orbit coupling": -5.2}, "static_screening_length_in_r²SCAN+rVV10_Å": 32.4}, "formation_energy_when_neutral_eV": {"from N₂ gas, O₂ gas and black P": {"HSE06": -1.57, "r²SCAN+rVV10": -1.97, "rev-vdW-DF2": -1.92}, "with P from the monolayer itself": {"HSE06": -1.56, "r²SCAN+rVV10": -1.88, "rev-vdW-DF2": -1.82}}, "charge_with_the_Fermi_level_at_mid_gap": {"HSE06": "0", "screened hybrid": "0", "r²SCAN+rVV10": "0", "rev-vdW-DF2": "0"}, "charges_stable_within_the_gap": {"HSE06": [0], "screened hybrid": [0]}, "charge_transition_levels": [{"transition": "(0/-1)", "caution": "Some of these results are doubtful; see the notes after them.", "from_the_vacuum_eV": {"HSE06": -3.45, "screened hybrid": -3.6, "r²SCAN+rVV10": -3.62, "rev-vdW-DF2": -3.68, "r²SCAN+rVV10 with spin–orbit coupling": -3.62}, "above_the_valence_band_eV": {"HSE06": 2.01, "screened hybrid": 2.16, "r²SCAN+rVV10": 1.57, "rev-vdW-DF2": 1.48, "r²SCAN+rVV10 with spin–orbit coupling": 1.57}, "below_the_conduction_band_eV": {"HSE06": -0.41, "screened hybrid": -0.01, "r²SCAN+rVV10": -0.54, "rev-vdW-DF2": -0.7, "r²SCAN+rVV10 with spin–orbit coupling": -0.54}, "notes_on_the_results": {"caution": ["At the charge -1, r²SCAN+rVV10 has another shape or spin than HSE06, and rev-vdW-DF2 starts from that. At the charge -1 the carrier is lower when spread over the cell in HSE06 and r²SCAN+rVV10, where a higher state that holds it is counted."]}}], "agreement_of_the_methods": "HSE06, r²SCAN+rVV10 and rev-vdW-DF2 agree on the sign of the formation energy from the elements, and span 0.40 eV, or 20% of the largest. HSE06, screened hybrid, r²SCAN+rVV10 and rev-vdW-DF2 agree on its charge at mid-gap. From the vacuum, the 4 functionals' (0/-1) levels span 0.23 eV, or 14% of HSE06's gap.", "states": [{"charge": 0, "method": "HSE06", "net_spin_μB": 0, "structure": "One N lies 0.55 Å inwards and 0.33 Å sideways from a site of P, with 3 P at 1.74 and 1.79 (×2) Å. One O lies 0.99 Å beyond the sheet's outer plane of atoms, leaning from its nearest atom, with 1 P at 1.47 Å. Around a taken site of P, P–P has closed from 3.28 to 2.85 Å and P–P has closed from 3.50 to 3.02 Å.", "Bader_charges_e": ["N -2.02", "O -1.46"], "one_electron_levels_in_the_gap_eV": {"HSE06": [], "r²SCAN+rVV10 with spin–orbit coupling": []}, "nearest_atoms": ["N -0.65 -0.87 0.43", "O 0.65 0.87 1.98", "P 0.78 0.06 0.76", "P -2.06 0.14 0.84", "P -0.66 -1.88 -1.05", "P -0.68 3.38 1.07", "P -2.28 1.13 -1.16", "P 2.55 -1.30 1.00", "P 0.98 1.16 -1.17", "P -3.81 -1.26 0.96", "P 2.62 3.37 1.10", "P 0.91 -3.43 -1.01", "P -2.23 -3.44 -1.00"]}, {"charge": -1, "method": "HSE06", "net_spin_μB": 1, "structure": "One N lies 0.67 Å inwards and 0.31 Å sideways from a site of P, with 2 P at 1.60 and 1.65 Å. From it, that site's other neighbours are 1 P at 2.78 Å. One O lies 0.88 Å beyond the sheet's outer plane of atoms, leaning from its nearest atom, with 1 P at 1.48 Å. Around a taken site of P, P–P has closed from 3.50 to 2.91 Å. The sheet bends by 0.2 Å across the cell.", "largest_moments_μB": ["P 0.58", "N 0.08", "P 0.05", "P 0.05"], "Bader_charges_e": ["N -2.04", "O -1.48"], "one_electron_levels_in_the_gap_eV": {"HSE06": ["0.12: up, filled, 87% on P, 11% on N", "0.11: down, filled, 96% on P"], "r²SCAN+rVV10 with spin–orbit coupling": ["0.15 (×2): filled", "0.34: filled", "0.96: empty"]}, "charge_correction_eV": 0.63, "nearest_atoms": ["N -0.51 -0.95 0.27", "O 0.51 0.95 1.82", "P 0.65 0.11 0.61", "P -0.69 -1.77 -1.15", "P -2.59 0.65 1.18", "P -0.84 3.55 1.07", "P 2.48 -1.12 0.82", "P 0.80 1.35 -1.26", "P 0.83 -3.40 -1.23", "P -2.38 -3.21 -1.04", "P -2.51 1.29 -0.92", "P -4.10 -0.94 1.06", "P 2.45 3.53 1.03"], "next_states_found": [{"higher_by_eV": {"HSE06": 0.02}, "net_spin_μB": 1, "structure": "One N lies 0.09 Å inwards and 0.73 Å sideways from a site of P, with 2 P at 1.60 and 1.66 Å. From it, that site's other neighbours are 1 P at 2.94 Å. One O lies 0.95 Å beyond the sheet's outer plane of atoms, in line with a site of P on the sheet's far side along the normal, with 1 P at 1.49 Å. Around a taken site of P, P–P has closed from 3.28 to 2.86 Å."}]}], "lowest_neutral_shapes_of_the_search": [{"method": "r²SCAN+rVV10, roughly, in the small cell", "above_the_lowest_eV": 0.0, "net_spin_μB": 0, "structure": "One N lies 0.56 Å inwards and 0.34 Å sideways from a site of P, with 3 P at 1.74, 1.79 and 1.81 Å. One O lies 0.96 Å beyond the sheet's outer plane of atoms, leaning from its nearest atom, with 1 P at 1.48 Å. Around a taken site of P, P–P has closed from 3.29 to 2.86 Å and P–P has closed from 3.51 to 3.03 Å."}, {"method": "r²SCAN+rVV10, roughly, in the small cell", "above_the_lowest_eV": 0.31, "net_spin_μB": 0, "structure": "One N lies 0.50 Å inwards and 0.43 Å sideways from a site of P, with 3 P at 1.73, 1.76 and 1.82 Å. One O lies 0.52 Å beyond the sheet's outer plane of atoms, bridging two atoms, with 2 P at 1.62 and 1.64 Å. Around a taken site of P, P–P has closed from 3.29 to 2.65 Å. Of the host's atoms, these have drawn apart: P–P from 2.21 to 3.12 Å."}, {"method": "r²SCAN+rVV10, roughly, in the small cell", "above_the_lowest_eV": 0.44, "net_spin_μB": 0, "structure": "One N lies 0.53 Å inwards and 0.33 Å sideways from a site of P, with 3 P at 1.77 (×2) and 1.80 Å. One O lies 0.98 Å beyond the sheet's outer plane of atoms, in line with a site of P on the sheet's far side along the normal, with 1 P at 1.49 Å. Around a taken site of P, P–P has closed from 3.29 to 2.78 Å."}, {"method": "r²SCAN+rVV10, roughly, in the small cell", "above_the_lowest_eV": 0.45, "net_spin_μB": 0, "structure": "One N lies 0.54 Å inwards and 0.33 Å sideways from a site of P, with 3 P at 1.77 (×2) and 1.80 Å. One O lies 1.11 Å beyond the sheet's outer plane of atoms, in line with a site of P on the sheet's far side along the normal, with 1 P at 1.49 Å. Around a taken site of P, P–P has closed from 3.29 to 2.81 Å."}], "run_times": ["r²SCAN+rVV10 single point in our DFT code (48 atoms): 12 s on 4 vCPUs (AMD EPYC).", "r²SCAN+rVV10 rough relaxations of the search, up to eight in turn, in our DFT code, 20 runs (49 atoms): 33 to 802 s each on 4 vCPUs (AMD EPYC 9755).", "relaxations with a learned potential, and not DFT (49 atoms): 8 s on one shared H100.", "relaxations with the learned potential PET-MAD, and not DFT (49 atoms): 179 s on 16 vCPUs (AMD EPYC).", "r²SCAN+rVV10 single point in our DFT code, 5 runs (144 to 145 atoms): 41 to 229 s each on 16 vCPUs (AMD EPYC, Intel Xeon 6975P-C).", "r²SCAN+rVV10 relaxation in our DFT code, 14 runs (145 atoms): 216 to 812 s each on 16 vCPUs (AMD EPYC 9755, Intel Xeon 6975P-C, Intel Xeon Platinum 8488C).", "HSE06 single point in our DFT code (144 atoms): 12 s on one H200.", "HSE06 relaxation in our DFT code, 8 runs (145 atoms): 18 to 41 s each on one H100.", "HSE06 search for a lower electronic state in our DFT code, 4 runs (145 atoms): 38 to 45 s each on one H100.", "r²SCAN+rVV10 search for a lower electronic state in our DFT code, 4 runs (145 atoms): 251 to 513 s each on 16 vCPUs (AMD EPYC 9755, Intel Xeon 6975P-C).", "screened hybrid single point in our DFT code (144 atoms): 36 s on one H200.", "screened hybrid single point with a search for a lower electronic state in our DFT code, 3 runs (145 atoms): 55 to 136 s each on one H100.", "rev-vdW-DF2 single point in our DFT code (144 atoms): 42 s on 16 vCPUs (AMD EPYC).", "rev-vdW-DF2 relaxation with a search for a lower electronic state in our DFT code, 3 runs (145 atoms): 216 to 458 s each on 16 vCPUs (AMD EPYC 9755, Intel Xeon 6975P-C).", "r²SCAN+rVV10 spin–orbit single point in our DFT code (144 atoms): 17 s on one H200.", "r²SCAN+rVV10 spin–orbit single point with a search for a lower electronic state in our DFT code, 3 runs (145 atoms): 13 to 33 s each on one H100."]}